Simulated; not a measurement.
{"step": "IrF6* → IrF5* + F*", "covered_by": "F*, 6 in the cell, or 5.8 a nm²", "face": "Ir(111)", "about": "Part of a network of reactions for the thermal atomic layer deposition of Ir on itself. The slab was cut from the crystal at rev-vdW-DF2's lattice (a = 3.859 Å), and is 11.1 Å thick, with its lowest 67% of atoms held. In rev-vdW-DF2's tests of this slab with Cl, CO and an adatom, a finer k-mesh than the energies' moved an energy of adsorption by up to 0.02 eV (1.0%), a wider cell (where the site was the same) by 0.05 eV (2.3%), and more held layers by 0.06 eV (2.9%), where the percentages are of those energies' mean size.", "method": "Plane-wave PAW DFT in our DFT code. rev-vdW-DF2 made the structures and vibrations, from starts that learned potentials proposed, and r²SCAN+rVV10, optB88-vdW and RPBE are single points on those structures. optB88-vdW is close kin to rev-vdW-DF2, so their agreement shows little. RPBE has no dispersion, so it binds large fragments too weakly, to the slab and to each other. A star marks what is adsorbed. Energies are electronic, with no zero-point energy unless they say so. PET-MAD ran with D3 dispersion. The slab is Ir96, with its lowest 64 atoms held, in a cell of 1.03 nm² by 27.5 Å, with a dipole correction. Its k-mesh is 2×2 shifted for structures and 3×3 shifted for energies, which are extrapolated from a Gaussian smearing of 0.2 eV. Each energy had a search for lower electronic states. rev-vdW-DF2's also tested for a magnet, and the other methods have spin only where it found one. In a bond or a structure the slab's atoms are marked (s) and the layer's (l), and z is from the slab's highest atom under the layer alone. Atoms count as bonded within 1.22 times the sum of their covalent radii plus 0.1 Å, and hollows of different stacking aren't told apart. Wavenumbers are with the slab held still, so by the reduced mass the stretch of a bond to one of its atoms is too low, by up to about half where that atom is much the lighter. The layer is held still too, so the stretch of a heavy atom's bond to one of its light atoms can be several times too low. The layer's copies are spectators, and whatever the equation names is added to them. Every structure has that same count, which stay whole on the slab but are arranged anew, and its energy is taken against the layer alone, as its own search arranged it, which needn't be the lowest way. What is added can squeeze the spectators into the rest of a small cell, which can cost more than on a wide face at this coverage. Only a metal atom that is added, bare or in a complex, may bond to spectators, and not if one of its ligands is their like. Any other bond to one counts as another species, and so as another step. Whether such a layer would form, or last at a process's temperature, isn't tested here. Each reactant and product is at its lowest found, in a cell of its own with the whole layer. But IrF6* was sought by landing the free molecule, so a lower form may lie behind a barrier. A path may pass through such a form, and the values still count from the given one.", "the_layer_alone_in_rev-vdW-DF2": {"copies_by_their_bonds": {"F to 1 Ir": 6}}, "search": "The learned potential PET-MAD began 18 scans and 40 guesses with the bonds half made, tried tops in 112 further arrangements of the spectators, and refined the lowest. DFT tried 3 of its lowest paths, and a lower one may exist. Moves between sites, of the spectators too, are taken to be faster than the step.", "known_errors": ["Against 15 barriers of small molecules on Ru, Rh, Ir and NiAl, derived from measurements (three are those of functionals that match molecular beams, one of them RPBE), the mean absolute error was 0.41 eV (46% of the mean size) in rev-vdW-DF2, 0.50 (55%) in r²SCAN+rVV10, 0.35 (39%) in optB88-vdW and 0.16 (18%) in RPBE. On average rev-vdW-DF2 put the 7 from the gas 0.56 eV (77%) too low, the 5 splittings on the surface 0.29 eV (31%) too low and the 3 recombinations 0.28 eV (22%) too high. In rev-vdW-DF2, 29 differences between them of over 0.2 eV (0.87 on average) were 58% off, and 86% had the right sign. So rev-vdW-DF2 missed our pass mark (0.2 eV and 25%, with differences under 50% off and 85% right in sign). RPBE met it. Trends between faces are barely tested. No measured case had a halogen, a precursor or a large ligand, or was on Mo or a silicide.", "In all 26 whole reactions that were checked against tabulated enthalpies (of metal halides, carbonyls and RuO₄), all four methods put the way from the gaseous precursor to the film too far uphill, by a mean 1.6 to 1.9 eV a molecule (47% to 57% of the mean size). Their spread doesn't show this error, and how it's shared among the steps is unknown.", "That check is of clean faces. Among spectators only two values were checked, water's binding among O on Ru and CO's barrier to burning among O on Rh (with 0.44 of a layer, against the measured 0.5), and the mean absolute error was 0.18 eV (20% of the mean size) in rev-vdW-DF2, 0.33 (37%) in r²SCAN+rVV10, 0.18 (21%) in optB88-vdW and 0.27 (30%) in RPBE. These are too few for a pass.", "A lower arrangement may exist. A fragment that is no step's reactant has seldom had such a start.", "Of 161 random states and tops on covered faces, a search twice as long from another seed found one lower by over 0.1 eV for 29 (18%), by 1.12 eV at most, and only a higher one for 25. It found one for 1 of the 2 that had none.", "In 14 random cases with no spin in the narrower cells, VASP's r²SCAN+rVV10 gave the saddles' heights over their two ends within 0.008 eV of this program's on average (1.0% of their mean size), and 0.04 eV at worst."], "outcome": "The top is a saddle that was converged on DFT's forces, with a negative curvature along its mode. DFT relaxations from its two sides gave the structures before and after it. Those could stop at 0.05 eV/Å, so either may be a shelf and no true minimum.", "top_above_the_reactants_eV": {"covered": {"rev-vdW-DF2": 0.29, "r²SCAN+rVV10": 0.37, "optB88-vdW": 0.31, "RPBE": 0.46, "range": "0.17 eV, 48% of their mean size (0.08 eV without RPBE)"}, "clean": {"rev-vdW-DF2": 0.17, "r²SCAN+rVV10": 0.16, "optB88-vdW": 0.18, "RPBE": 0.47}}, "top_above_the_free_molecule_eV": {"covered": {"rev-vdW-DF2": -1.93, "r²SCAN+rVV10": -2.5, "optB88-vdW": -2.08, "RPBE": -0.31, "range": "2.19 eV, 128% of their mean size (0.57 eV without RPBE)", "signs": "agree"}, "clean": {"rev-vdW-DF2": -2.17, "r²SCAN+rVV10": -2.75, "optB88-vdW": -2.34, "RPBE": -0.74}}, "rise_of_the_top_from_the_clean_face_eV": {"rev-vdW-DF2": 0.24, "r²SCAN+rVV10": 0.26, "optB88-vdW": 0.26, "RPBE": 0.43, "range": "0.19 eV, 64% of their mean size (0.02 eV without RPBE)", "signs": "agree"}, "entrance": "PET-MAD pressed the molecule through the layer onto the slab and lifted it off in several ways, and DFT relaxed only the highest point of the lowest one or two, with the height of its centre held and springs that keep its bonds from stretching far, which can raise it. A point whose layer then moved by over 0.8 Å is passed over, so the easiest way in may be lower. It lay 3.5 Å from the slab, and at -0.54 eV against the free molecule in rev-vdW-DF2. So no clear barrier over the gas was seen, but the potential may hide one further in.", "rates": {"about": "By transition-state theory, at kT/h over the highest in free energy of the top and the two sides, with no tunnelling, diffusion or count of equivalent paths. Where two fragments meet, a constant is per site, and is to be multiplied by both coverages. The adsorbate's atoms vibrate harmonically on a rigid slab, with imaginary modes and those under 50 cm⁻¹ raised to that, which understates the entropy of what is loosely bound. They leave out the layer's own vibrations and the entropy of its arrangements. The products apart have no energy here, so no rise to them is counted.", "°C": [200, 300, 400], "forward": {"rev-vdW-DF2_zero_point_change_to_the_top_eV": -0.02, "rev-vdW-DF2_prefactor_over_the_top_at_300_°C_per_s": "5.4e+12", "log10_rate_constant_per_s": {"rev-vdW-DF2": [9.8, 10.3, 10.7], "r²SCAN+rVV10": [9.0, 9.7, 10.2], "optB88-vdW": [9.6, 10.2, 10.6], "RPBE": [8.0, 8.8, 9.4], "range": [1.8, 1.5, 1.3], "range_without_RPBE": [0.8, 0.6, 0.5]}}, "from_the_gas": {"about": "Of an ideal gas that is trapped at every collision, and then either leaves or takes this step, on 15 sites a nm². It assumes a free way to where the path begins, which may be a ready hole in the layer, so the real chance may be orders of magnitude lower.", "collisions_per_site_and_s_at_10_Pa": [4600.0, 4200.0, 3900.0], "log10_chance_per_collision_if_the_way_in_is_free": {"rev-vdW-DF2": [0.0, 0.0, 0.0], "r²SCAN+rVV10": [0.0, 0.0, 0.0], "optB88-vdW": [0.0, 0.0, 0.0], "RPBE": [-1.1, -1.5, -1.8], "range": [1.1, 1.5, 1.8], "range_without_RPBE": [0.0, 0.0, 0.0]}}}, "in_rev-vdW-DF2": {"apart": {"IrF6*": "F to 1 Ir (×3)"}, "along_the_path": {"before": {"eV_against_the_top_on_the_structures_mesh": -0.07, "parting_Ir1–F2_Å": 2.21, "bonded": "Ir to 1 Ir; F to 1 Ir (×3)"}, "top": {"eV_against_the_top_on_the_structures_mesh": 0.0, "parting_Ir1–F2_Å": 2.61, "bonded": "Ir to 1 Ir; F to 1 Ir (×3)"}, "after": {"eV_against_the_top_on_the_structures_mesh": -0.48, "parting_Ir1–F2_Å": 3.24, "bonded": "Ir to 1 Ir; F to 1 Ir (×5)"}}, "at_the_top": {"bonds_to_the_slab_Å": {"Ir1–Ir(s)": [2.55], "F2–Ir(s)": [1.97], "F4–Ir(s)": [2.06], "F6–Ir(s)": [2.06]}, "own_bonds_Å": {"Ir1–F3": 1.87, "Ir1–F4": 2.17, "Ir1–F5": 1.87, "Ir1–F6": 2.17, "Ir1–F7": 1.87}, "bader_charge_e": -1.19, "bader_charges_e": {"Ir1": 1.78, "F2": -0.53, "F3": -0.45, "F4": -0.55, "F5": -0.46, "F6": -0.54, "F7": -0.43}, "work_function_eV": {"the_layer_alone": 7.3, "with_it": 7.97}, "wavenumbers_cm-1": "103i 57 59 91 96 116 121 175 178 209 220 239 265 293 301 432 437 498 620 626 641", "to_the_nearest_spectators_Å": ["F2–F(l) 2.85", "F6–F(l) 2.88", "F4–F(l) 3.08"], "structure_Å": "Ir1 0.00 0.00 2.53; F2 1.26 -2.20 1.91; F3 1.69 -0.13 3.32; F4 -2.10 0.01 1.96; F5 -0.72 -1.52 3.36; F6 1.01 1.83 1.95; F7 -0.78 1.34 3.58; Ir(s) 0.08 -0.14 -0.01; Ir(s) 1.41 -2.50 -0.03; Ir(s) -2.60 -0.10 -0.03; Ir(s) 1.39 2.19 -0.04; F(l) 4.10 -2.49 1.89; F(l) 0.01 4.52 1.89; F(l) -3.94 -2.46 1.89"}}, "run_times": ["a search for a fragment's layers with the learned potential PET-MAD (118 atoms): 2,085 s on 16 vCPUs (AMD EPYC).", "anneals by molecular dynamics, and relaxations with a learned potential, and not DFT (102 atoms): 126 s on one shared H100.", "relaxations with a learned potential, and not DFT (102 atoms): 1 s on one shared H100.", "rev-vdW-DF2 relaxation of a slab in our DFT code, 4 runs (102 atoms): 67 to 100 s each on 16 vCPUs (AMD EPYC).", "rev-vdW-DF2 single point on a slab in our DFT code, with a search for lower electronic states, 3 runs (102 to 109 atoms): 48 to 658 s each on 16 vCPUs (AMD EPYC, Intel Xeon).", "a search for a fragment's poses with the learned potential PET-MAD (103 atoms): 430 s on 16 vCPUs (AMD EPYC).", "a search for a step's saddles with the learned potential PET-MAD, 2 runs (103 to 109 atoms): 902 to 1,719 s each on 16 vCPUs (AMD EPYC).", "a search for a fragment's poses among spectators with the learned potential PET-MAD (109 atoms): 1,093 s on 16 vCPUs (Intel Xeon).", "rev-vdW-DF2 search for a saddle and its ends in our DFT code, with the learned potential PET-MAD choosing the steps (109 atoms): 3,529 s on 16 vCPUs (Intel Xeon).", "r²SCAN+rVV10 single point on a slab in our DFT code, with a search for lower electronic states, 2 runs (102 to 109 atoms): 216 to 268 s each on 16 vCPUs (AMD EPYC).", "optB88-vdW single point on a slab in our DFT code, with a search for lower electronic states, 2 runs (102 to 109 atoms): 61 to 120 s each on 16 vCPUs (AMD EPYC, Intel Xeon).", "RPBE single point on a slab in our DFT code, with a search for lower electronic states, 2 runs (102 to 109 atoms): 48 to 71 s each on 16 vCPUs (AMD EPYC).", "rev-vdW-DF2 force constants of an adsorbate by finite differences in our DFT code, 2 runs (109 atoms): 545 to 753 s each on 16 vCPUs (AMD EPYC)."]}